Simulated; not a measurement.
{"formula": "TlNb3VCl11", "space_group": "Pnma", "property": "orbital make-up of the electronic states", "method": {"name": "r²SCAN+U (U = 1 eV on V), with Löwdin's projections of the states", "program": "our DFT code", "known_error": "In our tests on eleven compounds of Cr to Ni, VASP's U, which acts on other orbitals than our DFT code's, gave the d states 1 to 9 points more of the valence edge, in one made the lowest empty state another band's, and moved the d states' centre up by up to 0.4 eV and the anion's p down by up to 0.6 in the five where those were compared, while another choice of orbitals often changes a share by 10 to 60% of itself."}, "notes": ["Our DFT code projects the states on free atoms' orbitals, made orthogonal by Löwdin's method, and our own script averages over energy, so counts and shares are approximate.", "A shell's centre is the mean energy of the middle 80% of its filled states, over all its element's atoms, and its marks are the means around their 10% and 90% points. Its count includes its share of the bonds, so a formally empty shell has one too.", "Energies are from the valence-band top, and states are counted down to −17 eV. A shell may have gaps between its marks, so its centre is a mean and needn't be a level. Weight in a distant band can pull a mark far out, and the centre too.", "The U lowers the filled states of the shell that it acts on and raises the empty ones, so these figures depend on its size.", "The shares of the highest filled and the lowest empty state are means over any states that are degenerate with them. Those within 0.3 eV can differ, since a flatter band nearby can outweigh that state.", "The rest of the states lies in shells that aren't named, such as most elements' outer s, or in no orbital, as between the atoms. Most metals' empty p shells aren't projected on, so their neighbours' counts and shares take in part of that weight.", "These states are calculated without spin–orbit coupling, which would split Tl 6p.", "The remaining notes are on the crystal's structure and ground state.", "In our tests on five chlorides and bromides, the gap in r²SCAN with a U was up to 1.5 eV too narrow.", "r²SCAN+U can choose the wrong magnetic order, or give one to a crystal that really has none."], "structure": {"cell": {"a": 13.106, "b": 6.837, "c": 17.249}, "sites": [["Tl", "4c", 0.0432, 0.25, 0.2311], ["Nb", "4c", 0.311, 0.25, 0.8512], ["Nb", "8d", 0.2471, 0.5446, 0.4843], ["V", "4c", 0.3192, 0.25, 0.6608], ["Cl", "4c", 0.1392, 0.25, 0.9072], ["Cl", "4c", 0.173, 0.25, 0.5681], ["Cl", "4c", 0.3245, 0.25, 0.4136], ["Cl", "4c", 0.3429, 0.25, 0.0778], ["Cl", "4c", 0.4632, 0.25, 0.7527], ["Cl", "8d", 0.0855, 0.5023, 0.4154], ["Cl", "8d", 0.105, 0.0053, 0.0769], ["Cl", "8d", 0.2438, 0.0079, 0.7523]], "relaxed_in": "r²SCAN+U (U = 1 eV on V)", "starting_structure": "a measured one from the Crystallography Open Database"}, "values": {"filled_shells": {"Tl 6s": {"electrons_per_atom": 2.0, "centre_eV": -5.28, "lower_mark_eV": -6.7, "upper_mark_eV": -3.1}, "Tl 6p": {"electrons_per_atom": 0.6, "centre_eV": null, "lower_mark_eV": null, "upper_mark_eV": -2.4}, "Nb 4d": {"electrons_per_atom": 3.8, "centre_eV": -3.3, "lower_mark_eV": -7.6, "upper_mark_eV": -0.7}, "V 3d": {"electrons_per_atom": 3.6, "centre_eV": -1.56, "lower_mark_eV": -5.1, "upper_mark_eV": -0.7}, "Cl 3p": {"electrons_per_atom": 5.3, "centre_eV": -4.67, "lower_mark_eV": -6.3, "upper_mark_eV": -3.2}}, "shares_within_0.3_eV_of_the_valence_band_top_percent": {"Nb 4d": 67, "Cl 3p": 25, "V 3d": 2, "Tl 6p": 2, "the rest": 4}, "shares_within_0.3_eV_of_the_conduction_band_bottom_percent": {"Nb 4d": 72, "Cl 3p": 21, "Tl 6p": 2, "the rest": 5}, "shares_of_the_highest_filled_state_percent": {"Nb 4d": 66, "Cl 3p": 26, "V 3d": 2, "Tl 6p": 1, "the rest": 4}, "shares_of_the_lowest_empty_state_percent": {"Nb 4d": 72, "Cl 3p": 20, "Tl 6p": 2, "the rest": 5}}, "ground_state": {"method": "r²SCAN+U", "program": "our DFT code", "energy_above_hull_meV_per_atom": 0, "magnetic_order": "antiferromagnetic"}, "notes_on_the_results": {"notes": ["Part of Tl 6p lies far down, among the s bands, which pull its lower mark down to −16.5 eV, and can pull its centre too, which comes out at −6.26 eV, so neither is given as a value."]}, "run_times": {"this_property": ["Our DFT code, r²SCAN+U single point with density of states (128 atoms, 3×3×3 k-mesh, 100-point k-mesh for the density of states, spin-polarised): 1.7 h on 32 vCPUs (Intel Xeon)."]}}